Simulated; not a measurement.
{"formula": "LaCo4Ge4", "space_group": "I4/m", "property": "magnetic moments under pressure", "method": {"name": "r²SCAN, from cells of slightly less and more volume with the shape and atoms relaxed, at 0 K", "program": "dft", "known_error": "In our tests of r²SCAN on three strongly magnetic metals, the net moment's fall with pressure was within 12% of the measured one in two of them, but three times too small in YFe₂, and in 29 crystals whose d ln m/d ln V was 1 or more, another meta-GGA found no magnetic order in half, and typically differed by a factor of two in the rest."}, "notes": ["The remaining notes are on the crystal's structure and ground state.", "r²SCAN puts the magnetic metals Cr, Fe and Co too low in energy beside many of their compounds, so one that has been made can seem unstable, most of all where that element is among its competing phases.", "r²SCAN can give a metal moments that are too large, or that the real one lacks, and can choose the wrong order."], "values": {"log_moment_slope_with_log_volume": 1.53, "hydrostatic_bulk_modulus_GPa": 114}, "structure": {"cell": {"a": 7.994, "c": 4.395}, "sites": [["La", "2a", 0, 0, 0], ["Co", "8h", 0.1019, 0.3833, 0], ["Ge", "8h", 0.2114, 0.6539, 0]], "relaxed_in": "r²SCAN", "starting_structure": "a calculated one from the Alexandria database"}, "ground_state": {"method": "r²SCAN", "program": "dft", "energy_above_hull_meV_per_atom": 83, "magnetic_order": "antiferromagnetic"}, "notes_on_the_results": {"notes": ["With 2% less and more volume (steps of 0.02 in ln V), and the shape and atoms relaxed, in the same magnetic order, the pressure changes by +2.39 and −2.15 GPa, which is a bulk modulus of 114 GPa. Each 1% of volume changes a by 0.30% and c by 0.39%.", "The integral of the spin density's size, which is 0.53 μB per atom, changes by −2.96% when squeezed and by +3.15% when stretched, so d ln m/d ln V is 1.53."]}, "run_times": {"this_property": ["r²SCAN relaxation in a fixed cell, 5 runs (18 atoms, 350 k-points, spin-polarised): from 19 s (2 steps) to 53 s (3 steps) on 16 vCPUs, summing to 2.5 min."]}}